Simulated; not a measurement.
{"formula": "Cu6OF11", "space_group": "P1", "property": "altermagnetism and spin splitting", "method": {"name": "r²SCAN", "program": "dft", "known_error": "Its classing of a given order agreed with a second analysis for all 137 antiferromagnets in our tests, so it is as sure as the calculated order and structure."}, "notes": ["The remaining notes are on the crystal's structure and ground state.", "r²SCAN can choose the wrong magnetic order, or give one to a crystal that really has none."], "caution": "The crystal's structure or ground state is in some doubt; see the notes after the results.", "structure": {"cell": {"a": 5.538, "b": 5.896, "c": 6.949, "alpha": 76.39, "beta": 72.77, "gamma": 69.45}, "sites": [["Cu", "1a", 0, 0, 0], ["Cu", "1a", 0.0057, 0.0065, 0.5204], ["Cu", "1a", 0.3135, 0.3122, 0.6797], ["Cu", "1a", 0.3307, 0.3353, 0.1787], ["Cu", "1a", 0.6593, 0.6623, 0.8432], ["Cu", "1a", 0.6645, 0.668, 0.3471], ["O", "1a", 0.1118, 0.0803, 0.7198], ["F", "1a", 0.0163, 0.6051, 0.6823], ["F", "1a", 0.2363, 0.2649, 0.967], ["F", "1a", 0.3085, 0.7146, 0.0091], ["F", "1a", 0.3614, 0.9485, 0.3511], ["F", "1a", 0.4238, 0.4008, 0.3946], ["F", "1a", 0.5566, 0.5715, 0.6385], ["F", "1a", 0.6448, 0.0518, 0.6745], ["F", "1a", 0.6865, 0.2793, 0.0229], ["F", "1a", 0.7583, 0.7442, 0.0536], ["F", "1a", 0.9114, 0.927, 0.3027], ["F", "1a", 0.9723, 0.392, 0.3345]], "relaxed_in": "r²SCAN", "starting_structure": "a calculated one from the Materials Project"}, "values": {"is_altermagnet": false, "largest_spin_moment_within_a_sphere_μB": 0.95}, "ground_state": {"method": "r²SCAN", "program": "dft", "energy_above_hull_meV_per_atom": 42, "magnetic_order": "antiferromagnetic"}, "notes_on_the_results": {"notes": ["In the calculated order, spins are parallel out to 3.22 Å, and opposed in all of the Cu1–Cu6 pairs at 3.28 Å and in all of the Cu2–Cu5 pairs at 3.30 Å. An element's sites are numbered as they come in the structure. The real crystal's pattern can be another.", "It isn't an altermagnet, since a translation takes one spin's atoms to the other's, which makes the two spins' bands the same at every k-point. None of the orders that were searched is one.", "The remaining notes are on the crystal's structure and ground state.", "Against the structure on which the magnetic orders were first compared, the lowest one's relaxation shifts atoms by up to 0.15 Å.", "Without a U, the gap in r²SCAN of a compound with moments on an open d shell can be several times too narrow."]}}